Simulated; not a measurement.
{"formula": "C14H12F2N2O3", "space_group": "P-1", "property": "electric field gradients and quadrupole couplings", "method": {"name": "r²SCAN+rVV10", "program": "dft", "known_error": "In our tests on 74 crystals, 83 quadrupole couplings of various elements lay typically 10% from the measured ones, and within 25% four times in five, though small ones can be far off."}, "notes": ["The gradients are for atoms at rest. Vzz is the tensor's principal value of largest size. A coupling is the size of eQVzz/h, for the isotope's tabulated quadrupole moment Q (Stone, IAEA, INDC(NDS)-0833, 2021). A site's number counts its element's sites in the structure's order.", "Our tests had no ²H, and no ¹⁴N in a molecule. Where water or a CH₃, NH₃ or NH₄ group turns, a measured coupling is an average, and can be far smaller.", "The remaining notes are on the crystal's structure and ground state.", "In a crystal of molecules, the gap in r²SCAN+rVV10 was typically 35 to 45% narrower than by G₀W₀ in our tests."], "caution": "Some of these results are doubtful; see the notes after them.", "values": {"sites": {"C1": {"Vzz_1e21_V_per_m2": 4.28, "asymmetry": 0.97}, "C2": {"Vzz_1e21_V_per_m2": 3.21, "asymmetry": 0.15}, "C3": {"Vzz_1e21_V_per_m2": 2.31, "asymmetry": 0.28}, "C4": {"Vzz_1e21_V_per_m2": -2.45, "asymmetry": 0.64}, "C5": {"Vzz_1e21_V_per_m2": 2.53, "asymmetry": 0.17}, "C6": {"Vzz_1e21_V_per_m2": 4.51, "asymmetry": 0.8}, "C7": {"Vzz_1e21_V_per_m2": 3.56, "asymmetry": 0.17}, "C8": {"Vzz_1e21_V_per_m2": 2.73, "asymmetry": 0.27}, "C9": {"Vzz_1e21_V_per_m2": 2.3, "asymmetry": 0.28}, "C10": {"Vzz_1e21_V_per_m2": 2.66, "asymmetry": 0.14}, "C11": {"Vzz_1e21_V_per_m2": 2.5, "asymmetry": 0.47}, "C12": {"Vzz_1e21_V_per_m2": -2.51, "asymmetry": 0.24}, "C13": {"Vzz_1e21_V_per_m2": 3.14, "asymmetry": 0.67}, "C14": {"Vzz_1e21_V_per_m2": 2.78, "asymmetry": 0.13}, "H1": {"Vzz_1e21_V_per_m2": 2.87, "asymmetry": 0.05, "isotope": "2H", "quadrupole_coupling_size_MHz": 0.198, "highest_NQR_line_MHz": 0.152}, "H2": {"Vzz_1e21_V_per_m2": 2.09, "asymmetry": 0.07, "isotope": "2H", "quadrupole_coupling_size_MHz": 0.144, "highest_NQR_line_MHz": 0.111}, "H3": {"Vzz_1e21_V_per_m2": 2.88, "asymmetry": 0.06, "isotope": "2H", "quadrupole_coupling_size_MHz": 0.199, "highest_NQR_line_MHz": 0.152}, "H4": {"Vzz_1e21_V_per_m2": 2.91, "asymmetry": 0.06, "isotope": "2H", "quadrupole_coupling_size_MHz": 0.201, "highest_NQR_line_MHz": 0.154}, "H5": {"Vzz_1e21_V_per_m2": 3.35, "asymmetry": 0.16, "isotope": "2H", "quadrupole_coupling_size_MHz": 0.231, "highest_NQR_line_MHz": 0.183}, "H6": {"Vzz_1e21_V_per_m2": 2.91, "asymmetry": 0.06, "isotope": "2H", "quadrupole_coupling_size_MHz": 0.201, "highest_NQR_line_MHz": 0.154}, "H7": {"Vzz_1e21_V_per_m2": 2.17, "asymmetry": 0.05, "isotope": "2H", "quadrupole_coupling_size_MHz": 0.15, "highest_NQR_line_MHz": 0.115}, "H8": {"Vzz_1e21_V_per_m2": 2.9, "asymmetry": 0.04, "isotope": "2H", "quadrupole_coupling_size_MHz": 0.201, "highest_NQR_line_MHz": 0.153}, "H9": {"Vzz_1e21_V_per_m2": 2.37, "asymmetry": 0.11, "isotope": "2H", "quadrupole_coupling_size_MHz": 0.164, "highest_NQR_line_MHz": 0.127}, "H10": {"Vzz_1e21_V_per_m2": 2.94, "asymmetry": 0.07, "isotope": "2H", "quadrupole_coupling_size_MHz": 0.203, "highest_NQR_line_MHz": 0.156}, "H11": {"Vzz_1e21_V_per_m2": 2.89, "asymmetry": 0.07, "isotope": "2H", "quadrupole_coupling_size_MHz": 0.2, "highest_NQR_line_MHz": 0.154}, "H12": {"Vzz_1e21_V_per_m2": 2.89, "asymmetry": 0.07, "isotope": "2H", "quadrupole_coupling_size_MHz": 0.2, "highest_NQR_line_MHz": 0.153}, "O1": {"Vzz_1e21_V_per_m2": -12.9, "asymmetry": 0.44, "isotope": "17O", "quadrupole_coupling_size_MHz": 7.96, "highest_NQR_line_MHz": 2.31}, "O2": {"Vzz_1e21_V_per_m2": -11.8, "asymmetry": 0.63, "isotope": "17O", "quadrupole_coupling_size_MHz": 7.28, "highest_NQR_line_MHz": 2.05}, "O3": {"Vzz_1e21_V_per_m2": -15.4, "asymmetry": 0.08, "isotope": "17O", "quadrupole_coupling_size_MHz": 9.54, "highest_NQR_line_MHz": 2.86}, "N1": {"Vzz_1e21_V_per_m2": 3.75, "asymmetry": 0.09, "Vzz_axis": "towards a neighbouring C", "isotope": "14N", "quadrupole_coupling_size_MHz": 1.86, "highest_NQR_line_MHz": 1.43}, "N2": {"Vzz_1e21_V_per_m2": -6.39, "asymmetry": 0.49, "Vzz_axis": "at 89° to the line to its nearest atom, an H", "isotope": "14N", "quadrupole_coupling_size_MHz": 3.16, "highest_NQR_line_MHz": 2.75}, "F1": {"Vzz_1e21_V_per_m2": 27.1, "asymmetry": 0.15}, "F2": {"Vzz_1e21_V_per_m2": 27.4, "asymmetry": 0.14}}}, "structure": {"cell": {"a": 6.542, "b": 9.35, "c": 11.635, "alpha": 66.03, "beta": 84.68, "gamma": 76.06}, "sites": [["C", "2i", 0.0143, 0.1773, 0.1053], ["C", "2i", 0.0548, 0.0846, 0.8032], ["C", "2i", 0.0738, 0.0186, 0.187], ["C", "2i", 0.1674, 0.7633, 0.9673], ["C", "2i", 0.2393, 0.0268, 0.8738], ["C", "2i", 0.2685, 0.2928, 0.4623], ["C", "2i", 0.2843, 0.4506, 0.7978], ["C", "2i", 0.2959, 0.8664, 0.9558], ["C", "2i", 0.3247, 0.2313, 0.3719], ["C", "2i", 0.3127, 0.8147, 0.5729], ["C", "2i", 0.3722, 0.7509, 0.4826], ["C", "2i", 0.4145, 0.3044, 0.5365], ["C", "2i", 0.4392, 0.3867, 0.7112], ["C", "2i", 0.4622, 0.8238, 0.6457], ["H", "2i", 0.0057, 0.2105, 0.7429], ["H", "2i", 0.0955, 0.5619, 0.1131], ["H", "2i", 0.2198, 0.9763, 0.2396], ["H", "2i", 0.1465, 0.8566, 0.5869], ["H", "2i", 0.177, 0.4115, 0.6253], ["H", "2i", 0.2026, 0.229, 0.3162], ["H", "2i", 0.2539, 0.5286, 0.9947], ["H", "2i", 0.2562, 0.7401, 0.4283], ["H", "2i", 0.3553, 0.5713, 0.1017], ["H", "2i", 0.3398, 0.1071, 0.8659], ["H", "2i", 0.4388, 0.8194, 1.0117], ["H", "2i", 0.4136, 0.873, 0.7162], ["O", "2i", 0.0924, 0.4698, 0.7804], ["O", "2i", 0.3697, 0.4712, 0.8803], ["O", "2i", 0.3699, 0.6493, 0.2723], ["N", "2i", 0.2191, 0.5956, 0.0507], ["N", "2i", 0.3353, 0.3707, 0.6235], ["F", "2i", 0.0622, 0.3454, 0.4827], ["F", "2i", 0.1383, 0.2793, 0.0924]], "relaxed_in": "r²SCAN+rVV10", "starting_structure": "a measured one from the Crystallography Open Database"}, "ground_state": {"method": "r²SCAN+rVV10", "program": "dft", "energy_above_hull_meV_per_atom": 252, "magnetic_order": "none"}, "notes_on_the_results": {"notes": ["By Löwdin's projections, N1's p orbital along the axis of Vzz holds 1.24 electrons, and the two across it 1.43 each on average; N2's p orbital along the axis of Vzz holds 1.56 electrons, and the two across it 1.25 each on average. These counts move charge from anions to cations, so they compare only between sites with like neighbours, and to about 0.03 electron. In our tests such counts followed large changes of a gradient, but not always those of about 10%.", "Where the asymmetry is near 1, Vzz's sign and axis say little.", "The remaining notes are on the crystal's structure and ground state.", "Its volume ends 8% smaller than in the measured structure from which it began. The calculation leaves out thermal and zero-point expansion."]}, "run_times": {"this_property": ["r²SCAN+rVV10 single point with electric field gradients (66 atoms, 72 k-points): 22 s on 16 vCPUs (AMD EPYC).", "r²SCAN+rVV10 single point (66 atoms, 72 k-points): 55 s on 16 vCPUs (Intel Xeon).", "Together these used 21 vCPU-minutes."]}}